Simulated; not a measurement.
{"formula": "Ag5(BF4)F4", "space_group": "I-4", "property": "piezoelectric response", "method": {"name": "r²SCAN, from the Berry phases and stresses of strained cells, the Born charges and the vibrations at Γ, at 0 K", "program": "dft", "known_error": "In our tests of r²SCAN on three crystals like wurtzite, d₃₃ was 2 to 20% from the measured one, and a soft crystal's coefficients, or those whose electrons' and atoms' parts largely cancel, can be much further off."}, "notes": ["The coefficients are the independent ones of one domain, in Voigt's notation, with x along a and y in the plane of a and b. e is for a held strain, and d for a free crystal. Both change sign in the inverted crystal.", "The remaining notes are on the crystal's structure and ground state.", "r²SCAN puts Cu's and Ag's filled d levels too high, so such a compound's gap is typically 1 to 2 eV too narrow, and can close."], "values": {"largest_longitudinal_e_C_per_m2": null, "largest_longitudinal_d_pC_per_N": null, "largest_shear_d_pC_per_N": null, "size_of_hydrostatic_d_pC_per_N": null, "largest_longitudinal_g_mV_m_per_N": null, "largest_thickness_coupling_k2_percent": null, "largest_shear_thickness_coupling_k2_percent": null, "largest_clamped_film_e31f_C_per_m2": null, "largest_harvesting_figure_GPa": null, "e_C_per_m2": null, "d_pC_per_N": null}, "structure": {"cell": {"a": 6.913, "c": 8.587}, "sites": [["Ag", "2a", 0, 0, 0], ["Ag", "8g", 0.1287, 0.2877, 0.608], ["B", "2c", 0, 0.5, 0.25], ["F", "8g", 0.0031, 0.6673, 0.3414], ["F", "8g", 0.1268, 0.2832, 0.8854]], "relaxed_in": "r²SCAN", "starting_structure": "a calculated one from the Alexandria database"}, "ground_state": {"method": "r²SCAN", "program": "dft", "energy_above_hull_meV_per_atom": 88, "magnetic_order": "none"}, "notes_on_the_results": {"notes": ["No reliable coefficients were found. With the atoms free, the lowest eigenvalue of the elastic constants, which counts a shear's constant twice, is −6.5 GPa, and still −1.3 GPa with the vibrations and strains stiffened by their likely error, so in this method the structure is mechanically unstable. The lowest eigenvalue belongs to the strain ε₄, with x along a and y in the plane of a and b. What the strained cells gave in r²SCAN follows. Those numbers are for a cell that is held in this shape, and don't count as results. Elastic constants, with the atoms free and no field: C₁₁ = 44.8, C₁₂ = 40.7, C₁₃ = 41.9, C₃₃ = 78.6, C₄₄ = −3.3, C₆₆ = 4.6 and C₁₆ = −1.1 GPa. Piezoelectric stress coefficients, with x along a and y in the plane of a and b: e₁₄ = −0.21, e₁₅ = 0.19, e₃₁ = 0.28 and e₃₆ = −0.48 C/m²."]}, "run_times": {"this_property": ["r²SCAN DFPT Γ-point phonons, permittivity and Born charges with their ground state (14 atoms, 5×5×5 k-mesh, further k-points of its own for the field's response): 81 s on 16 vCPUs (AMD EPYC).", "r²SCAN single point with Berry-phase polarisation, 3 runs (14 atoms, 5×5×5 k-mesh): 30 to 54 s each on 4 vCPUs (Intel Xeon), summing to 2.3 min.", "r²SCAN single point with Berry-phase polarisation, 2 runs (14 atoms, 5×5×5 k-mesh): 7 to 14 s each on 16 vCPUs (AMD EPYC).", "Together these used 36 vCPU-minutes."]}}